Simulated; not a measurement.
{"formula": "SrF3", "space_group": "P2_1/m", "property": "a calculation that gave no result", "of": {"calculation": "the phonons' Boltzmann equation", "settings": {"functional": "r2SCAN", "temperature": 300, "grain": 100}}, "method": {"name": "the phonons' Boltzmann equation, for the crystal as relaxed in r²SCAN", "program": "dft"}, "notes": ["The remaining notes are on the crystal's structure and ground state.", "Where the moments lie on non-metals, the gap in r²SCAN can be far narrower than a hybrid functional's.", "r²SCAN can choose the wrong magnetic order, or give one to a crystal that really has none."], "caution": "The crystal's structure or ground state is in some doubt; see the notes after the results.", "structure": {"cell": {"a": 4.307, "b": 4.158, "c": 6.255, "beta": 94.63}, "sites": [["Sr", "2e", 0.2259, 0.25, 0.2834], ["F", "2e", 0.0874, 0.25, 0.8717], ["F", "2e", 0.5362, 0.25, 0.8744], ["F", "2e", 0.747, 0.25, 0.4673]], "relaxed_in": "r²SCAN", "starting_structure": "a calculated one from the Materials Project"}, "ground_state": {"method": "r²SCAN", "program": "dft", "energy_above_hull_meV_per_atom": 48, "magnetic_order": "antiferromagnetic"}, "notes_on_the_results": {"notes": ["The conductivity isn't settled, since in 1 of the first 2 pairs of displaced supercells the electrons settled with other magnetic moments than the crystal's at rest.", "The remaining notes are on the crystal's structure and ground state.", "Learned potentials relaxed some other structures of this formula and put them higher, and DFT didn't calculate them, so one may still be lower."]}, "run_times": {"this_calculation": ["Drawing of randomly displaced supercells: 2 s on 4 vCPUs (AMD EPYC).", "r²SCAN single point, 4 runs (spin-polarised): from 14 s (48 atoms, 2×2×2 k-mesh) to 37 s (80 atoms, 4 k-points) on 16 vCPUs (AMD EPYC), summing to 1.7 min.", "Together these used 28 vCPU-minutes."]}}